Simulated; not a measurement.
{"material": "amorphous SiO₂/largely crystalline HfO₂ with an oxide layer of 75% Ta and 25% Dy", "family": "dipole layers between amorphous silica and largely crystalline hafnia", "design": {"dopant": "Dy", "codopant": "Ta", "share": 75}, "added_cations_1e14_per_cm2": {"Dy": 1.81, "Ta": 5.44}, "method": "Learned potentials made this structure. NEP89 quenched the two films, and PET-MAD relaxed them, and then, with every mass set to 25 u, melted the middle of the stack at 5000 K, held it at 3200 K for 4.5 ps, cooled it to 1400 K in 9 ps and then to 100 K, and relaxed it. r²SCAN in our DFT code at 500 eV (PAW, Γ point, dipole correction) then relaxed it for up to 12 steps, towards 0.12 eV/Å. Atoms tagged 0 stayed where the potentials put them, and those tagged 2 moved as one body. The undoped stacks' and crystalline oxides' values were calculated beforehand in our DFT code, with the same PAW files. A threshold shift is the vacuum step of a blank, which is the same stack with a layer of HfO₂, less this stack's. The learned potential is poor for open 4f shells, so it melted Y in place of Dy, and only the DFT relaxation tells the two apart. There Dy is trivalent, with its 4f electrons held in the core, so their levels are left out of the gap.", "check_against_measurements": {"summary": "This method missed its check against measured shifts twice. At first, against the stack with no layer, only three of La, Al, Y, Mg and Sc had the right sign, where four were asked. The blank was brought in after that, and Ti, Ta, Sr and three lanthanides were tried, the last with Y standing in for them in the melt. Differences between layers were then 0.32 V off (root mean square), where 0.25 was allowed and predicting no change gives 0.44. Against the blank, ten of the 11 shifts were too negative, and two of the three measured as positive weren't reproduced. The most negative shift was about twice the largest reported for it, and for the four new elements with negative measured shifts, differences were no better than predicting none. So the check supports a large change's direction, and not its size. Most measured doses are unknown, and two values are inferred from abstracts. The other elements, and the gap, thickness and energy, are unchecked.", "properties": {"threshold shift": {"bar": "missed, with differences between layers 0.32 V off, where 0.25 was allowed and predicting no change gives 0.44, and two of three measured positive shifts not reproduced", "least_change_taken_as_resolved": "0.75 V"}}}, "limits": "There is no silicon channel, gate metal or fixed charge, and the layer was put at the interface by hand. The potentials have no explicit long-range electrostatics. PET-MAD's energies favour large dipoles more than r²SCAN's do, so it probably exaggerates differences between layers. The slab's free faces can set its gap. The melt's height is fixed by an assumed volume for each oxide, which the added thickness mostly repeats.", "caution": "Some of these results are doubtful; see the notes after them.", "zero_of_the_shifts": "The blank only adds HfO₂ to HfO₂, which should shift nothing, yet its vacuum step lies 0.26 ± 0.05 V from that of the stack with no layer, for an unknown cause. So the zero of these shifts is unsure by about that much, and those from the blank were mostly more negative than the measured ones. This layer's mean shift is negative from the blank and positive from the stack with no layer, so the calculation doesn't show which way it moves a threshold.", "cells": 127, "threshold_shift_V": {"mean": -0.129, "standard_error": 0.079}, "added_thickness_angstrom": {"mean": 3.138, "standard_error": 0.022}, "slab_gap_r2SCAN_plus_HSE06_opening_eV": {"mean": 4.786, "standard_error": 0.044}, "energy_per_cation_from_crystalline_oxide_eV": {"mean": 0.031, "standard_error": 0.032}, "single_cells_shifts_V": [0.35, 0.04, -0.07, -1.07, -1.28, 0.04, 1.36, -0.38, -1.4, -0.85, 0.04, -0.13, 0.21, 0.1, 0.63, 0.34, -0.47, -1.22, 0.27, 0.17, -0.76, -1.39, -0.96, 0.33, -0.11, 0.47, -0.09, -3.08, 0.28, 0.5, -0.17, -1.33, -0.93, -0.01, 1.2, -0.48, 0.04, 0.81, -0.13, -0.44, -0.39, 0.84, -1.01, -0.53, -0.96, -0.36, 1.01, 1.5, 0.61, -0.57, 0.3, 0.07, -0.21, 0.47, 0.12, 0.04, -0.17, -2.67, -0.48, 0.95, -0.05, -0.13, -0.02, -0.71, 1.01, -1.12, -0.15, -1.22, -1.03, 0.85, 0.62, 1.98, -0.18, 0.01, -0.16, 0.0, -0.24, 0.75, -0.9, -0.97, -1.59, 0.94, -0.53, -0.45, 0.61, -0.44, -1.82, -0.98, 0.18, -0.55, -0.12, 0.62, 1.18, 0.43, -1.36, -2.0, 0.51, -0.38, -1.37, -0.4, -0.81, 0.29, 0.7, 2.47, -0.12, 0.77, 0.13, 1.19, -1.38, -0.74, -0.95, -0.94, 0.95, 1.46, 0.06, 0.52, -1.03, 1.28, 0.99, -0.16, -0.42, 0.78, -1.53, 0.24, -0.45, 0.04, 0.51], "report": "Means over 127 cells, each ± its standard error. Learned potentials melted, quenched and relaxed them, and r²SCAN relaxed their middles further.\nLeft out: 1 because the gap was under 0.2 eV.\nThreshold shift from the blank: −0.13 ± 0.08 V. Single cells scatter by 0.89 V, with quartiles of −0.72, −0.11 and +0.47 V.\nThat is a dipole of −0.05 ± 0.03 D for each added cation, counted positive where the hafnia's side is positive.\nFrom the stack with no layer, the shift would be +0.14 ± 0.08 V. The check against measurements didn't settle which zero is better. Of its oxygens, 30% also bind Si and 48% Hf. Its depths have a standard deviation of 1.8 Å.\nTa: effective coordination number 4.9, with Ta–O bonds of 1.93 Å. Of its oxygens, 23% also bind Si and 55% Hf. Its depths have a standard deviation of 1.7 Å.\nAgainst the stack with no layer, Si–O–Si bridges change by −0.6 ± 0.2 a cell, and oxygens on just one Si by +1.3 ± 0.3. Against the blank, whose HfO₂ itself opens about two bridges, they change by +1.4 ± 0.2 and −2.8 ± 0.3.\nThickness added to the stack with no layer: +3.14 ± 0.02 Å. The melt was held 3.07 Å taller, by an assumed 42.3 Å³ for each added cation with its oxygen, so this thickness mostly repeats an input.\nGap of the whole slab: 4.79 ± 0.04 eV, against 5.09 in the blank. It is r²SCAN's mean of 3.67 eV, plus the 1.11 eV that HSE06 adds in 4 of the cells.\nIn r²SCAN the highest filled state lies 95% on O, with 30% in the two unmelted outer layers. In r²SCAN the lowest empty state lies 48% on Ta, 37% on O, 13% on Hf, with 11% in the two unmelted outer layers. A state's shares are as our DFT code divides it among the atoms, and another division would give other shares.\nEnergy to take in a cation from Dy₂O₃ (space group 206, relaxed in r²SCAN in VASP) and Ta₂O₅ (space group 15, relaxed in r²SCAN in VASP): +0.03 ± 0.03 eV. It includes what the fast quench leaves in the glass.\nThe learned potential is poor for open 4f shells, so it melted Y in place of Dy, and only the DFT relaxation tells the two apart. There Dy is trivalent, with its 4f electrons held in the core, so their levels are left out of the gap.\nr²SCAN's root mean square force on the melted atoms was 0.18 eV/Å before it relaxed them. The largest force left in a cell has a median of 0.10 eV/Å, and is at most 2.50.", "notes_on_the_results": {"known_limit": "Where our DFT code holds a lanthanide's 4f shell in the core, it uses pslibrary's PAW files with an added f projector. That projector was set by agreement with VASP, so a repeat in VASP isn't wholly independent. "}, "run_times": ["melt and quench of 2 cells with the learned potential PET-MAD, 64 runs (170 atoms): 2,599 to 6,915 s each on 4 vCPUs (AMD EPYC, Intel Xeon).", "r²SCAN relaxation in our DFT code, 128 runs (170 atoms): 125 to 1,267 s each on 16 vCPUs (AMD EPYC, Intel Xeon).", "HSE06 single point in our DFT code, 4 runs (170 atoms): 543 to 1,200 s each on 16 vCPUs (AMD EPYC, Intel Xeon)."]}